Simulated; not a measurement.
{"formula": "Ba2YTe3", "space_group": "C2/m", "property": "relaxed structure and formation energy", "method": {"name": "r²SCAN+rVV10", "program": "dft"}, "notes": ["A learned potential took the relaxation's first steps, and DFT finished it. No distortion of lower symmetry was looked for, except any that an order of spins or orbitals brings, so the crystal may be unstable against one.", "The values with spin–orbit coupling rest on a further run, with no atom moved. All the others leave it out.", "The hull is built from a list of measured and predicted phases of these elements, in the same method. Most of those were relaxed by a learned potential and then loosely by DFT, which in a few left the potential's cell as it was.", "In our tests the cohesive energies of 22 transition metals missed by 0.4 eV per atom on average, and a compound carries its elements' errors in proportion.", "The states at the Fermi level are averaged over about 0.1 eV.", "A label such as Ba1 counts that element's sites, in the structure's order.", "The formation energy is relative to bcc Ba, hcp Y (ferromagnetic in r²SCAN+rVV10, unlike the real metal; the moments lower that metal by about 40 meV per Y atom) and trigonal Te.", "Our list of phases has no other structure of this formula, so none was compared."], "structure": {"cell": {"a": 8.134, "b": 14.076, "c": 8.263, "beta": 109.23}, "sites": [["Ba", "2a", 0, 0, 0], ["Ba", "2d", 0, 0.5, 0.5], ["Ba", "4g", 0, 0.3414, 0], ["Y", "4h", 0, 0.1685, 0.5], ["Te", "4i", 0.2177, 0, 0.7192], ["Te", "8j", 0.2461, 0.1776, 0.2727]], "relaxed_in": "r²SCAN+rVV10", "before_relaxation": {"source": "a calculated one from the Alexandria database", "space_group": "C2/m", "cell": {"a": 8.204, "b": 14.206, "c": 8.33, "beta": 109.28}, "sites": [["Ba", "2a", 0, 0, 0], ["Ba", "2d", 0, 0.5, 0.5], ["Ba", "4g", 0, 0.3411, 0], ["Y", "4h", 0, 0.1683, 0.5], ["Te", "4i", 0.217, 0, 0.7186], ["Te", "8j", 0.2462, 0.1779, 0.274]]}}, "values": {"formation_energy_eV_per_atom": -1.893, "energy_above_hull_meV_per_atom": 42, "cohesive_energy_eV_per_atom": 4.61, "band_gap_eV": 0.0, "states_at_fermi_level_per_eV_per_atom": 0.36, "unenhanced_sommerfeld_coefficient_mJ_per_K2_per_mol_of_atoms": 0.86, "density_g_per_cm3": 5.55, "volume_Å3_per_atom": 37.22, "magnetic_order": "none", "formation_energy_with_spin_orbit_eV_per_atom": -1.885, "band_gap_with_spin_orbit_eV": 0.0, "states_at_fermi_level_with_spin_orbit_per_eV_per_atom": 0.36, "dimensions_of_bonding": 3, "is_polar": false, "nearest_neighbours_Å": {"Y–Te": 3.15, "Ba–Te": 3.35}, "neighbours": {"Ba1": "6 Te (2 at 3.35 and 4 at 3.52 Å) [BaTe₆ octahedron, angles 83 to 97°]", "Ba2": "6 Te (2 at 3.36 and 4 at 3.39 Å) [BaTe₆ octahedron, angles 84 to 96°]", "Ba3": "6 Te (2 at 3.38, 2 at 3.48 and 2 at 3.53 Å) [BaTe₆ octahedron, angles 82 to 100°]", "Y": "6 Te (4 at 3.15 and 2 at 3.17 Å) [YTe₆ octahedron, angles 82 to 93°]", "Te1": "2 Y at 3.15 Å and 4 Ba (1 at 3.35, 1 at 3.36 and 2 at 3.48 Å)", "Te2": "2 Y at 3.15 and 3.17 Å and 4 Ba at 3.38 to 3.53 Å"}, "lowest_mixture_of_other_formulas": [{"formula": "BaTe", "space_group": "Fm-3m", "share_of_atoms": 0.667, "formation_energy_eV_per_atom": -2.114, "structure_is_from": "the Materials Project"}, {"formula": "YTe", "space_group": "P6_3/mmc", "share_of_atoms": 0.333, "formation_energy_eV_per_atom": -1.578, "structure_is_by_analogy": true}], "energy_above_that_mixture_meV_per_atom": 42}, "notes_on_the_results": {"notes": ["Through their 6 Te, Ba1 and Ba3 each share edges with 8 Ba and 4 Y, and corners with 2 Ba (Ba–Te–Ba 170 to 172°) and 4 Y. Through its 6 Te, Ba2 shares edges with 6 Ba and 6 Y, and corners with 6 Ba (Ba–Te–Ba 170 to 172°). Through its 6 Te, Y shares edges with 9 Ba and 3 Y, and corners with 6 Ba.", "The YTe in the mixture lies 35 meV per atom below a measured form, which is in space group Fm-3m (COD 9008769).", "No lower state came from starting with parallel or opposed spins."], "on_the_method": {"known_error": "On compounds with a large volume per atom in our tests, it missed measured formation enthalpies by 0.06 eV per atom and volumes by 1.7% on average. Its competing phases and elements may have used any of our builds. Put on one zero, their energies agreed within 0.13 meV per atom in nine of ten, but about one magnetic run in fifty ended in another state."}}, "run_times": {"relaxation_and_ground_state": ["The learned potential PET-MAD, first guess at the structure, which DFT may not use (12 atoms): 10 s on 4 vCPUs (AMD EPYC).", "r²SCAN+rVV10 single point (12 atoms, 3×3×3 k-mesh, spin-polarised): 27 s on 4 vCPUs (AMD EPYC).", "r²SCAN+rVV10 single point, 12 runs (light settings): from 8 s (12 atoms, 96 k-points) to 26 s (24 atoms, 48 k-points, spin-polarised) on 16 vCPUs (AMD EPYC), summing to 2.8 min.", "r²SCAN+rVV10 relaxation, 2 runs (12 atoms): 21 s (100 k-points, 5 steps) and 25 s (6×6×6 k-mesh, 4 steps) on 16 vCPUs (AMD EPYC).", "r²SCAN+rVV10 single point with band energies (12 atoms, 96 k-points, bands at 150 k-points): 28 s on 16 vCPUs (AMD EPYC).", "r²SCAN+rVV10 single point with density of states (12 atoms, 36 k-points, 288-point k-mesh for the density of states): 16 s on 16 vCPUs (AMD EPYC).", "r²SCAN+rVV10+SOC single point with density of states (12 atoms, 36 k-points, 288-point k-mesh for the density of states): 53 s on 16 vCPUs (AMD EPYC).", "Together these used 85 vCPU-minutes."]}}